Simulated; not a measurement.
{"formula": "LaPdIn2", "space_group": "Cmcm", "property": "electron–phonon coupling and superconductivity", "method": {"name": "Harmonic phonons and their coupling to the electrons by linear response in r²SCAN, without spin–orbit coupling, and then the isotropic Eliashberg equations, with an assumed μ* of 0.13, the conventional value (arXiv:cond-mat/9604124), which we take at the phonons' root mean square energy", "program": "dft", "known_error": "In our tests on 39 superconductors it gave 0.3 to 5.5 times the measured transition temperature, and typically 1.3 times, on 20 its λ was typically 1.5 times the value inferred from experiment, and a few metals that hardly superconduct, or don't, got transitions of up to 12 K."}, "notes": ["The mesh of phonons stands for a supercell 13 Å wide. The electrons' smearing of 0.4 eV, with which the phonons were calculated, can hide a weak charge-density wave. For the sums over the Fermi surface, the phonons and their coupling were interpolated onto a much denser mesh.", "Our own script gets the gap at 0 K, which is Δ and not 2Δ, from the isotropic transition by Mitrović's fit, the coherence length from that gap, and the penetration depth from λ and the plasma energy, as means over directions for a crystal without defects."], "caution": "Some of these results are doubtful; see the notes after them.", "values": {"electron_phonon_coupling_lambda": 0.74, "lambda_by_the_element_that_moves": {"La": 0.22, "Pd": 0.17, "In": 0.35}, "three_lowest_branches_share_of_lambda_percent": 38, "most_strongly_coupled_share_of_the_zone_that_gives_half_of_lambda_percent": 43, "superconducting_temperature_K": 2.9, "superconducting_temperature_at_other_mu_star_K": {"0.10": 3.8, "0.16": 2.1}, "superconducting_temperature_anisotropic_K": 3.1, "superconducting_temperature_by_mcmillans_formula_K": 3.1, "superconducting_temperature_by_allen_and_dynes_formula_K": 3.2, "superconducting_gap_meV": 0.45, "gap_spread_percent": 30, "london_penetration_depth_nm": 80, "coherence_length_nm": 91, "sommerfeld_coefficient_with_phonon_enhancement_mJ_per_K2_per_mol_of_formula_units": 14, "states_of_both_spins_at_fermi_level_per_eV_per_atom": 0.85, "plasma_energy_eV": 3.3, "root_mean_square_fermi_speed_1e6_m_per_s": 0.34, "coupling_weighted_logarithmic_mean_phonon_energy_meV": 8.5, "coupling_weighted_root_mean_square_phonon_energy_meV": 10, "lambda_times_mean_square_phonon_energy_meV2": 80, "phonon_energy_below_which_half_of_lambda_lies_meV": 8.8, "highest_phonon_energy_meV": 20}, "structure": {"cell": {"a": 4.679, "b": 10.833, "c": 7.528}, "sites": [["La", "4c", 0, 0.0755, 0.25], ["Pd", "4c", 0, 0.7941, 0.25], ["In", "8f", 0, 0.3596, 0.0512]], "relaxed_in": "r²SCAN", "starting_structure": "a measured one from the Crystallography Open Database"}, "ground_state": {"method": "r²SCAN", "program": "dft", "energy_above_hull_meV_per_atom": 4, "magnetic_order": "none"}, "notes_on_the_results": {"notes": ["The density of states is averaged over much less than 0.1 eV, and a mean over that range differs from it.", "The anisotropic transition temperature is from equations that let the gap vary over the Fermi surface, and follow the density of states away from the Fermi level. At a quarter of that temperature, the middle 90% of the states at the Fermi level have gaps of 0.41 to 0.55 meV, a spread of 30% of their mean.", "With an eighth of the points on the mesh for the Fermi surface, λ comes out within 1%, and the transition within 0.1 K. The full mesh's density of states is within 3% of the converged one. The phonons' own mesh wasn't refined. At q = (0, 0, 0.5), q = (0, 1, 0.5) and q = (0.5, 0.5, 0) in the reciprocal axes of the cell that is given, where a distortion would double the primitive cell, the phonons are merely interpolated, so an instability there could be missed.", "The Fermi level lies on a narrow peak, where the density of states is 38% above its mean over about 0.2 eV either way. The smeared phonons don't feel that peak, and scattering would wash it out, so λ may be too high. Spin fluctuations are left out, and if they are strong here they would lower the transition, or remove it.", "The remaining notes are on the crystal's structure and ground state.", "Learned potentials relaxed some other structures of this formula and put them higher, and DFT didn't calculate them, so one may still be lower."]}, "run_times": {"this_property": ["r²SCAN single point, 2 runs (8 atoms): 5 s (75 k-points) and 38 s (540 k-points) on 4 vCPUs.", "r²SCAN relaxation (8 atoms, 240 k-points, 5 steps): 10 s on 16 vCPUs (AMD EPYC).", "r²SCAN DFPT electron–phonon coupling with its ground state, Boltzmann resistivity and Eliashberg equations (8 atoms, 324 k-points, 12-point q-mesh, 2,592-point fine k- and q-mesh): 1.7 h on 60 vCPUs (Intel Xeon).", "Together these used 102 vCPU-hours."]}}